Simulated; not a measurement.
{"formula": "SrLaAgSe3", "space_group": "Pnma", "property": "band gap under pressure", "method": {"name": "r²SCAN+rVV10, from cells of slightly less and more volume with the shape and atoms relaxed, at 0 K", "program": "dft", "known_error": "In our tests of r²SCAN on nine mostly stiff crystals without moments, the gap's dE/d ln V was on average 1.0 eV from the measured one and its dE/dP 7 meV per GPa, though a soft crystal's error per GPa can be many times that."}, "notes": ["The remaining notes are on the crystal's structure and ground state.", "r²SCAN+rVV10 puts Cu's and Ag's filled d levels too high, so such a compound's gap is typically 0.6 to 1.1 eV too narrow, and can close."], "values": {"gap_slope_with_pressure_meV_per_GPa": -34.4, "gap_slope_with_log_volume_eV": 1.58, "least_direct_gap_slope_with_log_volume_eV": 1.58, "hydrostatic_bulk_modulus_GPa": 45.9}, "structure": {"cell": {"a": 11.133, "b": 4.275, "c": 13.763}, "sites": [["Ag", "4c", 0.2341, 0.25, 0.2263], ["Sr", "4c", 0.2829, 0.25, 0.5032], ["La", "4c", 0.0176, 0.25, 0.7378], ["Se", "4c", 0.0442, 0.25, 0.1124], ["Se", "4c", 0.2614, 0.25, 0.8412], ["Se", "4c", 0.4078, 0.25, 0.0984]], "relaxed_in": "r²SCAN+rVV10", "starting_structure": "a calculated one from the Open Quantum Materials Database"}, "ground_state": {"method": "r²SCAN+rVV10", "program": "dft", "energy_above_hull_meV_per_atom": 16, "band_gap_eV": 1.94, "magnetic_order": "none"}, "notes_on_the_results": {"notes": ["With 2% less and more volume (steps of 0.02 in ln V), and the shape and atoms relaxed, the pressure changes by +0.96 and −0.87 GPa, which is a bulk modulus of 45.9 GPa. Each 1% of volume changes a by 0.33%, b by 0.25% and c by 0.42%.", "The r²SCAN+rVV10 gap changes by −33 meV when squeezed and by +30 meV when stretched, so dE/d ln V is 1.58 eV and dE/dP is −34.4 meV per GPa.", "The gap stays direct, so the least direct gap has nearly the same slope."]}, "run_times": {"this_property": ["r²SCAN+rVV10 relaxation in a fixed cell, 6 runs (24 atoms, 72 k-points): from 49 s (3 steps) to 2.2 min (5 steps) on 16 vCPUs (Intel Xeon), summing to 8.8 min.", "r²SCAN+rVV10 single point with band energies, 3 runs (24 atoms): from 7 s (12 k-points, bands at 14 k-points) to 10 s (20 k-points, bands at 14 k-points) on 16 vCPUs (AMD EPYC), summing to 27 s.", "Together these used 2.5 vCPU-hours."]}}